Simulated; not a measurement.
{"step": "CHNH* → CNH* + H*", "face": "Ni(111)", "about": "Part of a network of reactions for the thermal atomic layer deposition of Ni on itself. The slab was cut from the crystal at rev-vdW-DF2's lattice (a = 3.497 Å), and is 6.1 Å thick, with its lowest 50% of atoms held. It's a magnet in rev-vdW-DF2, with up to 0.7 μB on an atom, and the learned potentials that proposed its structures take no spin. In rev-vdW-DF2's tests of this slab with Cl, CO and an adatom, a finer k-mesh than the energies' moved an energy of adsorption by up to 0.01 eV (0.8%), a wider cell (where the site was the same) by 0.007 eV (0.4%), and more held layers by 0.01 eV (0.6%), where the percentages are of those energies' mean size. r²SCAN+rVV10 makes the clean slab a stronger magnet than rev-vdW-DF2 does (0.81 μB an atom against 0.65), and can stand apart on it: counted from CH₄ and H₂, it puts a C atom 0.48 eV higher, against at most 0.13 on the pure metals without spin.", "method": "Plane-wave PAW DFT in our DFT code. rev-vdW-DF2 made the structures and vibrations, from starts that learned potentials proposed, and r²SCAN+rVV10, optB88-vdW and RPBE are single points on those structures. optB88-vdW is close kin to rev-vdW-DF2, so their agreement shows little, and RPBE has no dispersion, so it binds large fragments too weakly. A star marks what is adsorbed. Each fragment is alone in its cell on a clean face, where a film that grows is crowded and rough. Energies are electronic, with no zero-point energy unless they say so. The slab is Ni64, with its lowest 32 atoms held, in a cell of 0.85 nm² by 22.5 Å, with a dipole correction. Its k-mesh is 2×2 shifted for structures and 3×3 shifted for energies, which are extrapolated from a Gaussian smearing of 0.2 eV. Each energy had a search for lower electronic states. rev-vdW-DF2's also tested for a magnet, and the other methods have spin only where it found one. Wavenumbers are with the slab held still, so by the reduced mass the stretch of a bond to one of its atoms is too low, by up to about half where that atom is much the lighter. Reactants and products are each at their lowest found, and apart, from runs that aren't among those timed here. Atoms count as bonded within 1.22 times the sum of their covalent radii plus 0.1 Å, and hollows of different stacking aren't told apart.", "search": "The learned potential PET-MAD began 18 scans and 40 guesses with the bonds half made, and refined the lowest, which it also tried at 24 other places. Another learned potential climbed from 32 copies of the lowest tops. DFT tried 2 of the lowest paths, and a lower one may exist. Moves between sites and conformers are taken to be faster than the step. One calculator jumped between all these structures, which is the likely cause of any warning on its trajectory's energy.", "known_errors": ["Against 15 barriers of small molecules on Ru, Rh, Ir and NiAl, derived from measurements (three are those of functionals that match molecular beams, one of them RPBE), the mean absolute error was 0.41 eV (46% of the mean size) in rev-vdW-DF2, 0.50 (55%) in r²SCAN+rVV10, 0.35 (39%) in optB88-vdW and 0.16 (18%) in RPBE. On average rev-vdW-DF2 put the 7 from the gas 0.56 eV (77%) too low, the 5 splittings on the surface 0.29 eV (31%) too low and the 3 recombinations 0.28 eV (22%) too high. In rev-vdW-DF2, 29 differences between them of over 0.2 eV (0.87 on average) were 58% off, and 86% had the right sign. So rev-vdW-DF2 missed our pass mark (0.2 eV and 25%, with differences under 50% off and 85% right in sign). RPBE met it. Trends between faces are barely tested. No measured case had a halogen, a precursor or a large ligand, or was on Mo or a silicide.", "A random 162 steps were searched again on PET-MAD alone, about three times as hard and from another seed. In rev-vdW-DF2 its top was over 0.1 eV lower (about 14% of a typical barrier) in 24, and that much higher in 11. Only 10 of the lower ones were converged saddles that lead to the products, and those were at most 0.5 eV lower.", "As a test of the program alone, VASP made r²SCAN+rVV10 single points on the same structures for 1099 steps of smaller fragments without spin. Its barriers differed from our DFT code's by a mean 0.004 eV (0.6% of their mean size), and by at most 0.03."], "outcome": "The top is a saddle that was converged on DFT's forces, with a negative curvature along its mode. DFT relaxations from its two sides gave the structures before and after it. Those could stop at 0.05 eV/Å, so either may be a shelf and no true minimum.", "top_above_the_reactants_eV": {"rev-vdW-DF2": 0.81, "r²SCAN+rVV10": 0.93, "optB88-vdW": 0.82, "RPBE": 0.63, "range": "0.30 eV, 38% of their mean size (0.12 eV without RPBE)"}, "reaction_energy_eV": {"rev-vdW-DF2": -0.16, "r²SCAN+rVV10": 0.0, "optB88-vdW": -0.17, "RPBE": -0.3, "range": "0.30 eV, 190% of their mean size (0.17 eV without RPBE)", "signs": "too near zero to tell"}, "rates": {"about": "By transition-state theory, at kT/h over the highest in free energy of the top and the two sides, with no tunnelling, diffusion or count of equivalent paths. Where two fragments meet, a constant is per site, and is to be multiplied by both coverages. The adsorbate's atoms vibrate harmonically on a rigid slab, with imaginary modes and those under 50 cm⁻¹ raised to that, which understates the entropy of what is loosely bound.", "°C": [200, 300, 400], "forward": {"rev-vdW-DF2_zero_point_change_to_the_top_eV": -0.16, "rev-vdW-DF2_prefactor_over_the_top_at_300_°C_per_s": "4.6e+13", "log10_rate_constant_per_s": {"rev-vdW-DF2": [6.7, 8.0, 8.9], "r²SCAN+rVV10": [5.4, 6.9, 8.0], "optB88-vdW": [6.6, 7.9, 8.8], "RPBE": [8.5, 9.5, 10.2], "range": [3.1, 2.6, 2.2], "range_without_RPBE": [1.3, 1.1, 0.9]}}, "backward": {"rev-vdW-DF2_zero_point_change_to_the_top_eV": 0.02, "rev-vdW-DF2_prefactor_over_the_top_at_300_°C_per_s": "3.9e+12", "log10_rate_constant_per_s": {"rev-vdW-DF2": [2.0, 3.9, 5.2], "r²SCAN+rVV10": [2.4, 4.2, 5.5], "optB88-vdW": [1.9, 3.8, 5.1], "RPBE": [2.4, 4.2, 5.4], "range": [0.5, 0.4, 0.4], "range_without_RPBE": [0.5, 0.4, 0.4]}}}, "in_rev-vdW-DF2": {"apart": {"CHNH*": "C to 2 Ni; N to 2 Ni", "CNH*": "C to 3 Ni", "H*": "H to 3 Ni"}, "along_the_path": {"before": {"eV_against_the_top_on_the_structures_mesh": 0.0, "parting_C1–H2_Å": 1.33, "bonded": "C to 3 Ni; H to 1 Ni"}, "top": {"eV_against_the_top_on_the_structures_mesh": 0.0, "parting_C1–H2_Å": 1.35, "bonded": "C to 3 Ni; H to 1 Ni"}, "after": {"eV_against_the_top_on_the_structures_mesh": -1.0, "parting_C1–H2_Å": 2.92, "bonded": "C to 3 Ni; H to 3 Ni"}}, "at_the_top": {"bonds_to_the_slab_Å": {"C1–Ni(s)": [1.9, 2.02, 2.02], "H2–Ni(s)": [1.54]}, "own_bonds_Å": {"C1–H2": 1.35, "C1–N3": 1.27, "N3–H4": 1.03}, "bader_charge_e": -0.33, "bader_charges_e": {"C1": 0.36, "H2": 0.01, "N3": -1.09, "H4": 0.4}, "work_function_eV": {"clean": 5.33, "with_it": 5.3}, "d_band_centre_of_the_bonded_atoms_when_clean_eV": -1.46, "moment_of_the_cell_μB": {"clean": 41.45, "with_it": 40.39}, "largest_move_of_a_slab_atom_Å": 0.09, "wavenumbers_cm-1": "69i 96 161 249 314 326 599 865 939 1547 1881 3364", "structure_Å": "C1 0.00 0.00 1.43; H2 -1.16 -0.65 1.62; N3 0.41 0.21 2.61; H4 1.29 0.71 2.73; Ni(s) -1.17 -0.68 0.09; Ni(s) 1.33 -0.67 0.06; Ni(s) 0.09 1.48 0.06"}}, "run_times": ["a search for a fragment's poses with the learned potential PET-MAD (68 atoms): 156 s on 16 vCPUs (Intel Xeon).", "a search for a step's saddles with the learned potential PET-MAD (68 atoms): 879 s on 16 vCPUs (AMD EPYC).", "rev-vdW-DF2 search for a saddle and its ends in our DFT code, with the learned potential PET-MAD choosing the steps (68 atoms): 686 s on 16 vCPUs (AMD EPYC).", "rev-vdW-DF2 relaxation of a slab in our DFT code (64 atoms): 78 s on 16 vCPUs (AMD EPYC).", "rev-vdW-DF2 single point on a slab in our DFT code, with a search for lower electronic states, 3 runs (64 to 68 atoms): 145 to 521 s each on 16 vCPUs (AMD EPYC, Intel Xeon).", "r²SCAN+rVV10 single point on a slab in our DFT code, with a search for lower electronic states, 2 runs (64 to 68 atoms): 412 to 550 s each on 16 vCPUs (AMD EPYC, Intel Xeon).", "optB88-vdW single point on a slab in our DFT code, with a search for lower electronic states, 2 runs (64 to 68 atoms): 158 to 212 s each on 16 vCPUs (AMD EPYC).", "RPBE single point on a slab in our DFT code, with a search for lower electronic states, 2 runs (64 to 68 atoms): 171 to 316 s each on 16 vCPUs (AMD EPYC, Intel Xeon).", "searches for saddles and their ends with a learned potential, and not DFT (68 atoms): 19 s on one shared H100.", "rev-vdW-DF2 force constants of an adsorbate by finite differences in our DFT code (68 atoms): 1,155 s on 16 vCPUs (Intel Xeon)."]}